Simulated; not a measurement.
{"formula": "C10H8BrN3O2", "space_group": "P-1", "property": "Bader charges", "method": {"name": "r²SCAN+rVV10, with Bader's analysis of the density", "program": "our DFT code", "known_error": "In our tests on over 100 crystals, our DFT code's and VASP's mean charges of an element differed by 0.01 e in the median, and by about 0.3 e at most, in perchlorates, where our DFT code's match a calculation with all the electrons."}, "notes": ["Sites are numbered by element in the order of the structure's list, and are given only where an element's atoms differ by 0.05 e or more.", "A Bader charge is not an oxidation state: in a salt it's usually smaller, and in an alloy it also counts how the atoms share the space.", "Our own script averages the atoms' charges, and gives any maximum of the density on a bond between two like atoms of a non-metal or metalloid to those atoms.", "The remaining notes are on the crystal's structure and ground state.", "In a crystal of molecules, the gap in r²SCAN+rVV10 was typically 35 to 45% narrower than by G₀W₀ in our tests."], "values": {"mean_charges_e": {"C": 0.26, "H": 0.07, "O": -0.51, "N": -0.76, "Br": 0.13}, "charges_of_unlike_sites_e": {"C1": -0.02, "C2": -0.01, "C3": -0.03, "C4": -0.01, "C5": 0.3, "C6": 1.08, "C7": 0.43, "C8": 0.9, "C9": -0.02, "C10": -0.01, "H1": 0.1, "H2": 0.05, "H3": 0.04, "H4": 0.07, "H5": 0.08, "H6": 0.08, "H7": 0.09, "H8": 0.05, "N1": -1.32, "N2": -1.24, "N3": 0.27}, "mean_basin_volumes_Å3": {"C": 9.9, "H": 6.5, "O": 16.6, "N": 10.7, "Br": 29.2}}, "structure": {"cell": {"a": 6.737, "b": 6.89, "c": 11.146, "alpha": 107.37, "beta": 94.34, "gamma": 91.09}, "sites": [["C", "2i", 0.0038, 0.1865, 0.417], ["C", "2i", 0.0159, 0.0287, 0.3063], ["C", "2i", 0.1762, 0.2785, 0.49], ["C", "2i", 0.1902, 0.5233, 0.2566], ["C", "2i", 0.2027, 0.9665, 0.2697], ["C", "2i", 0.2157, 0.5982, 0.1472], ["C", "2i", 0.2499, 0.8199, 0.0401], ["C", "2i", 0.2673, 0.6211, 0.9656], ["C", "2i", 0.3621, 0.2125, 0.4526], ["C", "2i", 0.3768, 0.056, 0.3416], ["H", "2i", 0.1164, 0.0457, 0.7516], ["H", "2i", 0.1416, 0.7626, 0.5546], ["H", "2i", 0.123, 0.6373, 0.3305], ["H", "2i", 0.0971, 0.3835, 0.2281], ["H", "2i", 0.1682, 0.401, 0.5768], ["H", "2i", 0.3346, 0.4876, 0.2947], ["H", "2i", 0.4802, 0.9975, 0.6899], ["H", "2i", 0.5042, 0.7164, 0.4894], ["O", "2i", 0.3207, 0.6779, 0.7793], ["O", "2i", 0.329, 0.3677, 0.7902], ["N", "2i", 0.2176, 0.8025, 0.1563], ["N", "2i", 0.2455, 0.4874, 0.0326], ["N", "2i", 0.3077, 0.5517, 0.8377], ["Br", "2i", 0.2564, 0.072, 0.0135]], "relaxed_in": "r²SCAN+rVV10", "starting_structure": "a measured one from the Crystallography Open Database"}, "ground_state": {"method": "r²SCAN+rVV10", "program": "our DFT code", "energy_above_hull_meV_per_atom": 411, "magnetic_order": "none"}, "notes_on_the_results": {"notes": ["The remaining notes are on the crystal's structure and ground state.", "Its volume ends 5% smaller than in the measured structure from which it began. The calculation leaves out thermal and zero-point expansion."]}, "run_times": {"this_property": ["Our DFT code, r²SCAN+rVV10 single point with Bader charges (48 atoms, 90 k-points): 24 s on 16 vCPUs (AMD EPYC)."]}}